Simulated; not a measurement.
{"formula": "FrAmTe4", "space_group": "P4/nbm", "property": "band gap", "method": {"name": "HSE06, without phonons or spin–orbit coupling", "program": "our DFT code", "known_error": "We have no test on such magnets, and in our tests on four magnetic dioxides of actinides HSE06 missed the measured gap by 0.3 eV on average."}, "notes": ["Whether the gap is direct is judged in the zone of the magnetic cell, which is twice as large as the crystal's primitive cell and folds its bands.", "With americium this gap may depend on the code: in our one test, of its diiodide, VASP's was 0.4 eV narrower than our DFT code's.", "HSE06 with spin–orbit coupling isn't set up here for magnets.", "Spin–orbit coupling, which is left out, splits a partly filled f shell, and may change this gap markedly.", "The remaining notes are on the crystal's structure and ground state.", "Nearly all the compounds of Am and Fr from which the hull is built are copies of like elements' compounds, so a missing competing phase is likelier than usual.", "A partly filled 5f shell has several states in r²SCAN, and a calculation can end in one that is up to 0.1 eV per atom above the lowest, with another gap and another ranking of the magnetic orders. In our tests, r²SCAN's volumes for metals with moments on americium ran from 4 to 15% too large. In our tests against measurement, r²SCAN bound trivalent americium too weakly, by about 0.8 eV for each Am atom, and tetravalent by 0.4. So it can make americium divalent where it really isn't.", "The ground state's moments on americium are the spins alone, without the orbital moments that spin–orbit coupling brings. In trivalent americium, the usual kind, the orbital moment cancels the spin, so americium may really have no moment.", "DFT can miss strong correlation in the 5f bands of americium, so the real states at the Fermi level may be quite different.", "r²SCAN+rVV10 can give a metal moments that are too large, or that the real one lacks, and can choose the wrong order."], "caution": "The crystal's structure or ground state is in some doubt; see the notes after the results.", "values": {"band_gap_eV": 0.29, "gap_type": "indirect", "least_direct_gap_eV": 0.33, "band_gap_with_spin_orbit_eV": null}, "structure": {"origin_choice": 2, "cell": {"a": 6.851, "c": 9.852}, "sites": [["Fr", "2a", 0.25, 0.25, 0], ["Am", "2b", 0.25, 0.25, 0.5], ["Te", "8m", 0.106, 0.894, 0.3028]], "relaxed_in": "r²SCAN+rVV10", "starting_structure": "a guess, made by putting other elements into another crystal's structure, with its cell estimated from like compounds, by learned potentials and a fit to DFT's volumes"}, "ground_state": {"method": "r²SCAN+rVV10", "program": "our DFT code", "energy_above_hull_meV_per_atom": 10, "band_gap_eV": 0.0, "band_gap_with_spin_orbit_eV": 0.0, "magnetic_order": "antiferromagnetic", "kind_of_order_is_decided_in_this_method": false}, "notes_on_the_results": {"notes": ["The remaining notes are on the crystal's structure and ground state.", "The magnetic order is undecided, since the lowest states are too close to rank with confidence.", "In its magnetic order, a distortion strains the crystal by up to 0.3%, which is averaged out in the structure that is given.", "Spin–orbit coupling takes the ground state's density of states at the Fermi level from 0.49 to 0.88 per eV per atom. So large a change may come from a sharp peak, and is then unreliable."]}, "run_times": {"this_property": ["Our DFT code, HSE06 single point with band energies, 5 runs (24 atoms, 4 k-points, spin-polarised): from 18 min (bands at 3 k-points) to 28 min (bands at 8 k-points) on 32 vCPUs (Intel Xeon), summing to 1.9 h.", "Our DFT code, PBEsol+U single point, 2 runs (24 atoms, 4 k-points, spin-polarised): 77 to 98 s each on 4 vCPUs (Intel Xeon).", "Our DFT code, PBEsol+U search for the lowest filling of the orbitals (24 atoms, 4 k-points, spin-polarised, light settings): 2.2 min on 4 vCPUs (Intel Xeon).", "Together these used 62 vCPU-hours."]}}